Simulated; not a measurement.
{"formula": "Li21Fe4O16", "space_group": "C2", "property": "orbital make-up of the electronic states", "method": {"name": "r²SCAN+U (U = 2.5 eV on Fe), with Löwdin's projections of the states", "program": "our DFT code", "known_error": "In our tests on eleven compounds of Cr to Ni, VASP's U, which acts on other orbitals than our DFT code's, gave the d states 1 to 9 points more of the valence edge, in one made the lowest empty state another band's, and moved the d states' centre up by up to 0.4 eV and the anion's p down by up to 0.6 in the five where those were compared, while another choice of orbitals often changes a share by 10 to 60% of itself."}, "notes": ["Our DFT code projects the states on free atoms' orbitals, made orthogonal by Löwdin's method, and our own script averages over energy, so counts and shares are approximate.", "A shell's centre is the mean energy of the middle 80% of its filled states, over all its element's atoms, and its marks are the means around their 10% and 90% points. Its count includes its share of the bonds, so a formally empty shell has one too.", "What a shell has below the lowest energy that is counted, as in the 2s bands of N, O and F, is left out, so its count can be short.", "Energies are from the valence-band top, and states are counted down to −12 eV. A shell may have gaps between its marks, so its centre is a mean and needn't be a level. Weight in a distant band can pull a mark far out, and the centre too.", "The U lowers the filled states of the shell that it acts on and raises the empty ones, so these figures depend on its size.", "The shares of the highest filled and the lowest empty state are means over any states that are degenerate with them. Those within 0.3 eV can differ, since a flatter band nearby can outweigh that state.", "The rest of the states lies in shells that aren't named, such as most elements' outer s, or in no orbital, as between the atoms. Most metals' empty p shells aren't projected on, so their neighbours' counts and shares take in part of that weight.", "The remaining notes are on the crystal's structure and ground state.", "In our tests on oxides, the gap in r²SCAN with a U missed measured ones by 0.5 eV on average, and was about as often too wide as too narrow.", "r²SCAN+U can choose the wrong magnetic order, or give one to a crystal that really has none."], "caution": "The crystal's structure or ground state is in some doubt; see the notes after the results.", "structure": {"cell": {"a": 8.963, "b": 9.33, "c": 9.278, "beta": 90.36}, "sites": [["Li", "2a", 0, 0, 0], ["Li", "2a", 0, 0.4521, 0], ["Li", "2b", 0, 0.0074, 0.5], ["Li", "4c", 0.0044, 0.508, 0.7393], ["Li", "4c", 0.2045, 0.7347, 0.746], ["Li", "4c", 0.2049, 0.7417, 0.2351], ["Li", "4c", 0.212, 0.2392, 0.5102], ["Li", "4c", 0.2147, 0.2367, 0.0082], ["Li", "4c", 0.2223, 0.4867, 0.5262], ["Li", "4c", 0.2232, 0.9849, 0.2207], ["Li", "4c", 0.2246, 0.9887, 0.7232], ["Li", "4c", 0.2467, 0.4877, 0.0293], ["Fe", "2a", 0, 0.7289, 0], ["Fe", "2b", 0, 0.7314, 0.5], ["Fe", "4c", 0.0005, 0.2291, 0.7475], ["O", "4c", 0.1298, 0.1159, 0.8621], ["O", "4c", 0.1276, 0.3622, 0.153], ["O", "4c", 0.1304, 0.6171, 0.3853], ["O", "4c", 0.1341, 0.1171, 0.365], ["O", "4c", 0.1357, 0.5965, 0.8901], ["O", "4c", 0.1364, 0.3567, 0.6594], ["O", "4c", 0.1383, 0.8586, 0.5889], ["O", "4c", 0.1455, 0.8632, 0.0822]], "relaxed_in": "r²SCAN+U (U = 2.5 eV on Fe)", "starting_structure": "a calculated one from the Materials Project"}, "values": {"filled_shells": {"Fe 3d": {"electrons_per_atom": 5.9, "centre_eV": -6.26, "lower_mark_eV": -8.1, "upper_mark_eV": -2.1}, "O 2p": {"electrons_per_atom": 5.4, "centre_eV": -4.08, "lower_mark_eV": -5.7, "upper_mark_eV": -2.7}}, "shares_within_0.3_eV_of_the_valence_band_top_percent": {"Fe 3d": 79, "O 2p": 17, "the rest": 4}, "shares_within_0.3_eV_of_the_conduction_band_bottom_percent": {"Fe 3d": 82, "O 2p": 13, "the rest": 5}, "shares_of_the_highest_filled_state_percent": {"Fe 3d": 80, "O 2p": 17, "the rest": 3}, "shares_of_the_lowest_empty_state_percent": {"Fe 3d": 85, "O 2p": 10, "the rest": 5}, "other_spins_edge_below_the_valence_band_top_eV": 1.11, "other_spins_edge_above_the_conduction_band_bottom_eV": 1.27, "top_and_bottom_have_opposite_spins": false}, "ground_state": {"method": "r²SCAN+U", "program": "our DFT code", "energy_above_hull_meV_per_atom": 30, "magnetic_order": "ferromagnetic", "kind_of_order_is_decided_in_this_method": false}, "notes_on_the_results": {"notes": ["The remaining notes are on the crystal's structure and ground state.", "The lowest calculated mixture of competing phases rests on the fitted energy of Fe, with which that metal's compounds are usually off by 0.1 eV for each of its atoms, and seldom by over 0.3. Alloys and other metal-rich compounds of Fe are left out in r²SCAN+U, and one of them might lower the mixture.", "The magnetic order is undecided, since the lowest states are too close to rank with confidence.", "The electrons with a U may settle in several states, and this is the lowest that a search found in this cell."]}, "run_times": {"this_property": ["Our DFT code, r²SCAN+U single point with density of states (41 atoms, 100 k-points, 486-point k-mesh for the density of states, spin-polarised): 7.1 min on 16 vCPUs (Intel Xeon)."]}}